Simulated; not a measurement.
{"formula": "YMn2Al10", "space_group": "Cmcm", "property": "relaxed structure and formation energy", "method": {"name": "r²SCAN", "program": "dft", "known_error": "On magnetic metals in our tests, it missed measured formation enthalpies by 0.08 eV per atom and volumes by 2% on average. Its competing phases and elements may have used one too. Put on one zero, their energies agreed within 0.13 meV per atom in nine of ten, but about one magnetic run in fifty ended in another state."}, "notes": ["A learned potential took the relaxation's first steps, and DFT finished it. No distortion of lower symmetry was looked for, except any that an order of spins or orbitals brings, so the crystal may be unstable against one.", "The hull is built from a list of measured and predicted phases of these elements, in the same method. Most of those were relaxed by a learned potential and then loosely by DFT, which in a few left the potential's cell as it was.", "In our tests the cohesive energies of 22 transition metals missed by 0.4 eV per atom on average, and a compound carries its elements' errors in proportion.", "The states at the Fermi level are averaged over about 0.1 eV.", "A label such as Al1 counts that element's sites, in the structure's order.", "The formation energy is relative to hcp Y (ferromagnetic in r²SCAN, unlike the real metal; the moments lower that metal by about 40 meV per Y atom), antiferromagnetic δ-Mn (lower in r²SCAN than its usual form) and fcc Al.", "Our list of phases has no other structure of this formula, so none was compared.", "r²SCAN can give a metal moments that are too large, or that the real one lacks, and can choose the wrong order."], "values": {"formation_energy_eV_per_atom": -0.295, "energy_above_hull_meV_per_atom": 0, "cohesive_energy_eV_per_atom": 3.87, "band_gap_eV": 0.0, "states_at_fermi_level_per_eV_per_atom": 0.37, "unenhanced_sommerfeld_coefficient_mJ_per_K2_per_mol_of_atoms": 0.87, "density_g_per_cm3": 3.72, "volume_Å3_per_atom": 16.1, "magnetic_order": "antiferromagnetic", "kind_of_order_is_decided_in_this_method": true, "net_moment_μB_per_formula_unit": 0.0, "dimensions_of_bonding": 3, "is_polar": false, "nearest_neighbours_Å": {"Mn–Al": 2.56, "Al–Al": 2.6, "Y–Al": 3.13}, "neighbours": {"Y": "16 Al at 3.13 to 3.63 Å and 4 Mn at 3.43 Å", "Mn": "10 Al at 2.56 to 2.73 Å and 2 Y at 3.43 Å [icosahedron]", "Al1": "2 Mn at 2.57 Å, 8 Al at 2.69 to 2.84 Å and 2 Y at 3.33 Å [distorted icosahedron]", "Al2": "8 Al at 2.60 to 2.95 Å, 2 Mn at 2.61 Å and 2 Y at 3.17 and 3.21 Å", "Al3": "8 Al at 2.60 to 2.99 Å, 2 Mn at 2.62 Å and 1 Y at 3.17 Å", "Al4": "9 Al at 2.64 to 2.99 Å, 2 Mn at 2.73 Å and 1 Y at 3.13 Å", "Al5": "2 Mn at 2.56 Å, 8 Al (1 at 2.64, 2 at 2.69 and 5 at 2.80 Å) and 2 Y at 3.19 and 3.63 Å"}, "lowest_mixture_of_other_formulas": [{"formula": "Mn3Al10", "space_group": "P6_3/mmc", "share_of_atoms": 0.667, "formation_energy_eV_per_atom": -0.214, "structure_is_from": "the Materials Project"}, {"formula": "YAl3", "space_group": "P6_3/mmc", "share_of_atoms": 0.308, "formation_energy_eV_per_atom": -0.468, "structure_is_from": "the Materials Project"}, {"formula": "Al", "share_of_atoms": 0.026}], "energy_above_that_mixture_meV_per_atom": -8}, "structure": {"cell": {"a": 8.996, "b": 10.251, "c": 9.076}, "sites": [["Y", "4c", 0, 0.1273, 0.25], ["Mn", "8d", 0.25, 0.25, 0], ["Al", "8e", 0.2284, 0, 0], ["Al", "8f", 0, 0.1552, 0.5977], ["Al", "8f", 0, 0.3758, 0.0431], ["Al", "8g", 0.1522, 0.629, 0.25], ["Al", "8g", 0.23, 0.3644, 0.25]], "relaxed_in": "r²SCAN", "before_relaxation": {"source": "a calculated one from the Alexandria database", "space_group": "Cmcm", "cell": {"a": 8.989, "b": 10.22, "c": 9.046}, "sites": [["Y", "4c", 0, 0.1273, 0.25], ["Mn", "8d", 0.25, 0.25, 0], ["Al", "8e", 0.2289, 0, 0], ["Al", "8f", 0, 0.1555, 0.5963], ["Al", "8f", 0, 0.3739, 0.0433], ["Al", "8g", 0.1534, 0.6296, 0.25], ["Al", "8g", 0.2272, 0.3608, 0.25]]}}, "notes_on_the_results": {"notes": ["The relaxed crystal is itself among the listed phases, one built by analogy with a form of YFe₂Al₁₀."]}, "run_times": {"relaxation_and_ground_state": ["The learned potential PET-OMat, first guess at the structure, which DFT may not use (26 atoms): 13 s on 4 vCPUs (AMD EPYC).", "r²SCAN single point, 2 runs (26 atoms, 32 k-points, spin-polarised): 20 to 24 s each on 4 vCPUs (AMD EPYC).", "r²SCAN single point, 24 runs: from 7 s (26 atoms, 108 k-points, light settings) to 94 s (52 atoms, 120 k-points, spin-polarised) on 16 vCPUs, summing to 12 min.", "r²SCAN relaxation, 4 runs (spin-polarised): from 26 s (26 atoms, 108 k-points, 5 steps) to 59 s (52 atoms, 54 k-points, 6 steps) on 16 vCPUs (AMD EPYC), summing to 2.6 min.", "r²SCAN single point with band energies (52 atoms, 120 k-points, bands at 63 k-points, spin-polarised): 2.0 min on 16 vCPUs (AMD EPYC).", "Together these used 4.5 vCPU-hours."]}}